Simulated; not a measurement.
{"formula": "La6CoAu2N", "space_group": "P2_1/c", "property": "Bader charges", "method": {"name": "r²SCAN, with Bader's analysis of the density", "program": "our DFT code", "known_error": "In our tests on over 100 crystals, our DFT code's and VASP's mean charges of an element differed by 0.01 e in the median, and by about 0.3 e at most, in perchlorates, where our DFT code's match a calculation with all the electrons."}, "notes": ["A Bader charge is not an oxidation state: in a salt it's usually smaller, and in an alloy it also counts how the atoms share the space.", "Our own script averages the atoms' charges, and gives any maximum of the density on a bond between two like atoms of a non-metal or metalloid to those atoms.", "Electrons between the atoms, as in an electride, count as an atom's unless the density has a maximum there.", "The values leave out spin–orbit coupling."], "structure": {"cell": {"a": 6.97, "b": 7.487, "c": 12.546, "beta": 123.38}, "sites": [["La", "4e", 0.1477, 0.0252, 0.263], ["La", "4e", 0.2556, 0.6903, 0.0587], ["La", "4e", 0.3683, 0.2037, 0.052], ["Co", "2a", 0, 0, 0], ["Au", "4e", 0.3009, 0.0858, 0.7572], ["N", "2d", 0.5, 0, 0.5]], "relaxed_in": "r²SCAN", "starting_structure": "a calculated one from the Alexandria database"}, "values": {"mean_charges_e": {"La": 1.21, "Co": -1.49, "Au": -1.98, "N": -1.82}, "mean_basin_volumes_Å3": {"La": 26.2, "Co": 24.3, "Au": 37.8, "N": 16.1}}, "ground_state": {"method": "r²SCAN", "program": "our DFT code", "energy_above_hull_meV_per_atom": 78, "magnetic_order": "none"}, "run_times": {"this_property": ["Our DFT code, r²SCAN single point with Bader charges (20 atoms, 168 k-points): 50 s on 16 vCPUs (Intel Xeon)."]}}